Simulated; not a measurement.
{"formula": "LiSrTa2O6(OH)", "space_group": "Ama2", "property": "Bader charges", "method": {"name": "r²SCAN, with Bader's analysis of the density", "program": "our DFT code", "known_error": "In our tests on over 100 crystals, our DFT code's and VASP's mean charges of an element differed by 0.01 e in the median, and by about 0.3 e at most, in perchlorates, where our DFT code's match a calculation with all the electrons."}, "notes": ["Sites are numbered by element in the order of the structure's list, and are given only where an element's atoms differ by 0.05 e or more.", "A Bader charge is not an oxidation state: in a salt it's usually smaller, and in an alloy it also counts how the atoms share the space.", "Our own script averages the atoms' charges, and gives any maximum of the density on a bond between two like atoms of a non-metal or metalloid to those atoms.", "The values leave out spin–orbit coupling.", "The remaining notes are on the crystal's structure and ground state.", "The gap in r²SCAN is typically 20 to 30% too narrow, by our tests."], "values": {"mean_charges_e": {"Li": 0.91, "Sr": 1.64, "Ta": 3.02, "O": -1.32, "H": 0.62}, "charges_of_unlike_sites_e": {"Ta1": 3.06, "Ta2": 2.99, "O1": -1.32, "O2": -1.31, "O3": -1.31, "O4": -1.34, "O5": -1.23, "O6": -1.33, "O7": -1.36}, "mean_basin_volumes_Å3": {"Li": 3.2, "Sr": 15.3, "Ta": 9.2, "O": 15.0, "H": 2.5}}, "structure": {"cell": {"a": 5.562, "b": 5.531, "c": 18.736}, "sites": [["Li", "4a", 0, 0, 0], ["Sr", "4b", 0.25, 0.2483, 0.2437], ["Ta", "4b", 0.25, 0.2489, 0.6316], ["Ta", "4b", 0.25, 0.2478, 0.8587], ["O", "4a", 0, 0, 0.1239], ["O", "4a", 0, 0, 0.346], ["O", "4a", 0, 0, 0.6433], ["O", "4a", 0, 0, 0.8323], ["O", "4b", 0.25, 0.2054, 0.9539], ["O", "4b", 0.25, 0.2311, 0.5242], ["O", "4b", 0.25, 0.2863, 0.7351], ["H", "4b", 0.25, 0.0777, 0.4992]], "relaxed_in": "r²SCAN", "starting_structure": "a calculated one from the Materials Cloud three-dimensional crystals database, as copied in the data set Massive Atomic Diversity"}, "ground_state": {"method": "r²SCAN", "program": "our DFT code", "energy_above_hull_meV_per_atom": 19, "magnetic_order": "none"}, "run_times": {"this_property": ["Our DFT code, r²SCAN single point with Bader charges (24 atoms, 189 k-points): 14 s on 16 vCPUs (AMD EPYC)."]}}